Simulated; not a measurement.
{"formula": "BaCu2SiS4", "space_group": "I222", "property": "infrared spectrum", "method": {"name": "r²SCAN, from the harmonic vibrations at Γ and the Born charges", "program": "dft", "known_error": "In our tests of r²SCAN on 200 measured infrared and Raman lines of 41 crystals, half of the frequencies were within 1.6% and nine in ten within 7%, soft ones worst, but no intensity was compared with a measurement."}, "notes": ["By symmetry, the optical modes are 4A, seen in Raman spectra alone; and 5B1 + 6B2 + 6B3, seen in both Raman and infrared spectra.", "Only a few kinds of bond are examined in naming a mode's motion, so it may also stretch others.", "The lines are at their harmonic, transverse frequencies. Stability away from Γ wasn't calculated. Intensities are areas, averaged over directions and for a mole of the formula as it's written. A relative one has the largest as 100, and is null where symmetry forbids the line. Brackets give the direction of the field that is absorbed. Only the main shares of the kinetic energy are given.", "The remaining notes are on the crystal's structure and ground state.", "r²SCAN puts Cu's and Ag's filled d levels too high, so such a compound's gap is typically 0.6 to 1.1 eV too narrow, and can close."], "caution": "Some of these results are doubtful; see the notes after them.", "values": {"infrared_active_lines": 17, "strongest_line_cm-1": 493, "its_intensity_km_per_mol": 643, "total_intensity_km_per_mol": 2227, "highest_polar_longitudinal_frequency_cm-1": 526, "lines": [{"frequency_cm-1": 14, "symmetry": "B3 (∥ a)", "relative_intensity": 2, "raman_active": true, "kinetic_energy": "Cu 87%"}, {"frequency_cm-1": 42, "symmetry": "B2 (∥ b)", "relative_intensity": 9, "raman_active": true, "kinetic_energy": "Cu 74%, S 20%"}, {"frequency_cm-1": 54, "symmetry": "B3 (∥ a)", "relative_intensity": 2, "raman_active": true, "kinetic_energy": "Ba 55%, Cu 25%, S 18%"}, {"frequency_cm-1": 69, "symmetry": "B1 (∥ c)", "relative_intensity": 0, "raman_active": true, "kinetic_energy": "Cu 67%, Ba 26%"}, {"frequency_cm-1": 73, "symmetry": "B2 (∥ b)", "relative_intensity": 6, "raman_active": true, "kinetic_energy": "Ba 49%, Cu 26%, S 24%"}, {"frequency_cm-1": 107, "symmetry": "A", "relative_intensity": null, "raman_active": true, "kinetic_energy": "Cu 100%"}, {"frequency_cm-1": 125, "symmetry": "B1 (∥ c)", "relative_intensity": 26, "raman_active": true, "kinetic_energy": "S 44%, Ba 40%"}, {"frequency_cm-1": 150, "symmetry": "B2 (∥ b)", "relative_intensity": 10, "raman_active": true, "kinetic_energy": "S 50%, Cu 21%, Si 16%"}, {"frequency_cm-1": 164, "symmetry": "B3 (∥ a)", "relative_intensity": 12, "raman_active": true, "kinetic_energy": "S 86%"}, {"frequency_cm-1": 188, "symmetry": "B2 (∥ b)", "relative_intensity": 4, "raman_active": true, "kinetic_energy": "S 78%"}, {"frequency_cm-1": 205, "symmetry": "A", "relative_intensity": null, "raman_active": true, "kinetic_energy": "S 100%"}, {"frequency_cm-1": 226, "symmetry": "B3 (∥ a)", "relative_intensity": 1, "raman_active": true, "kinetic_energy": "S 54%, Si 29%, Cu 17%"}, {"frequency_cm-1": 250, "symmetry": "B1 (∥ c)", "relative_intensity": 9, "raman_active": true, "kinetic_energy": "S 91%"}, {"frequency_cm-1": 284, "symmetry": "B1 (∥ c)", "relative_intensity": 11, "raman_active": true, "kinetic_energy": "S 92%", "motion": "stretches Cu–S"}, {"frequency_cm-1": 296, "symmetry": "A", "relative_intensity": null, "raman_active": true, "kinetic_energy": "S 100%", "motion": "stretches Cu–S"}, {"frequency_cm-1": 353, "symmetry": "B3 (∥ a)", "relative_intensity": 14, "raman_active": true, "kinetic_energy": "S 60%, Cu 40%", "motion": "stretches Cu–S"}, {"frequency_cm-1": 361, "symmetry": "B2 (∥ b)", "relative_intensity": 8, "raman_active": true, "kinetic_energy": "S 61%, Cu 37%", "motion": "stretches Cu–S"}, {"frequency_cm-1": 380, "symmetry": "A", "relative_intensity": null, "raman_active": true, "kinetic_energy": "S 100%"}, {"frequency_cm-1": 493, "symmetry": "B3 (∥ a)", "relative_intensity": 100, "raman_active": true, "kinetic_energy": "Si 60%, S 40%", "motion": "stretches Si–S"}, {"frequency_cm-1": 501, "symmetry": "B1 (∥ c)", "relative_intensity": 72, "raman_active": true, "kinetic_energy": "Si 63%, S 37%", "motion": "stretches Si–S"}, {"frequency_cm-1": 502, "symmetry": "B2 (∥ b)", "relative_intensity": 59, "raman_active": true, "kinetic_energy": "Si 63%, S 37%", "motion": "stretches Si–S"}]}, "structure": {"cell": {"a": 6.107, "b": 7.279, "c": 8.046}, "sites": [["Ba", "2a", 0, 0, 0], ["Cu", "4j", 0, 0.5, 0.1627], ["Si", "2c", 0, 0, 0.5], ["S", "8k", 0.2029, 0.1678, 0.6554]], "relaxed_in": "r²SCAN", "starting_structure": "a calculated one, made by putting other elements into a structure from the Materials Project or the Crystallography Open Database and relaxing it with the learned potential PET-OMat"}, "ground_state": {"method": "r²SCAN", "program": "dft", "energy_above_hull_meV_per_atom": 39, "magnetic_order": "none"}, "notes_on_the_results": {"notes": ["The Born charges, as means over directions and each element's atoms, are 2.81 for Ba, 0.69 for Cu, 2.75 for Si and −1.73 for S. A line's dipole needn't follow from the mean Born charges, since their principal values run from 2.17 to 3.20 for Ba, from 2.09 to 3.35 for Si and from −2.35 to −1.14 for S.", "The polar mode at 14 cm⁻¹ is so soft that a small error in the forces would move it far.", "The lowest vibration at Γ, at 14 cm⁻¹, is too near zero to tell whether the crystal would distort.", "In this method a strain lowers the structure's energy, so it is mechanically unstable, and these values are for it undistorted."]}, "run_times": {"this_property": ["r²SCAN DFPT Γ-point phonons, permittivity and Born charges with their ground state (8 atoms, 5×5×5 k-mesh, further k-points of its own for the field's response): 83 s on 16 vCPUs (Intel Xeon).", "r²SCAN DFPT Γ-point phonons with their ground state (8 atoms, 8×8×8 k-mesh): 83 s on 16 vCPUs (Intel Xeon).", "Together these used 44 vCPU-minutes."]}}